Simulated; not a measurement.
{"formula": "ZrTiGa2", "space_group": "P4/mmm", "property": "Bader charges", "method": {"name": "r²SCAN, with Bader's analysis of the density", "program": "our DFT code", "known_error": "In our tests on over 100 crystals, our DFT code's and VASP's mean charges of an element differed by 0.01 e in the median, and by about 0.3 e at most, in perchlorates, where our DFT code's match a calculation with all the electrons."}, "notes": ["A Bader charge is not an oxidation state: in a salt it's usually smaller, and in an alloy it also counts how the atoms share the space.", "Our own script averages the atoms' charges, and gives any maximum of the density on a bond between two like atoms of a non-metal or metalloid to those atoms.", "Electrons between the atoms, as in an electride, count as an atom's unless the density has a maximum there.", "The remaining notes are on the crystal's structure and ground state.", "r²SCAN can give a metal moments that are too large, or that the real one lacks, and can choose the wrong order."], "caution": "The crystal's structure or ground state is in some doubt; see the notes after the results.", "structure": {"cell": {"a": 4.116, "c": 4.064}, "sites": [["Zr", "1a", 0, 0, 0], ["Ti", "1c", 0.5, 0.5, 0], ["Ga", "2e", 0, 0.5, 0.5]], "relaxed_in": "r²SCAN", "starting_structure": "a calculated one from the Alexandria database"}, "values": {"mean_charges_e": {"Zr": 1.0, "Ti": 0.96, "Ga": -0.98}, "mean_basin_volumes_Å3": {"Zr": 15.9, "Ti": 12.6, "Ga": 20.2}}, "ground_state": {"method": "r²SCAN", "program": "our DFT code", "energy_above_hull_meV_per_atom": 88, "magnetic_order": "antiferromagnetic"}, "notes_on_the_results": {"notes": ["The remaining notes are on the crystal's structure and ground state.", "In its magnetic order, a distortion strains the crystal by up to 0.4%, which is averaged out in the structure that is given."]}, "run_times": {"this_property": ["Our DFT code, r²SCAN single point with Bader charges (8 atoms, 700 k-points, spin-polarised): 46 s on 16 vCPUs (AMD EPYC)."]}}